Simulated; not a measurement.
{"material": "amorphous SiO₂/largely crystalline HfO₂ with an oxide layer of Al, at 10.9×10¹⁴ cations/cm²", "family": "thinner and thicker dipole layers between amorphous silica and largely crystalline hafnia", "design": {"dopant": "Al", "codopant": null, "share": 50, "cations": 12}, "added_cations_1e14_per_cm2": {"Al": 10.88}, "method": "Learned potentials made this structure. NEP89 quenched the two films, and PET-MAD relaxed them, and then, with every mass set to 25 u, melted the middle of the stack at 5000 K, held it at 3200 K for 4.5 ps, cooled it to 1400 K in 9 ps and then to 100 K, and relaxed it. r²SCAN at 500 eV (PAW, Γ point, dipole correction) then relaxed it for up to 12 steps, towards 0.12 eV/Å. Atoms tagged 0 stayed where the potentials put them, and those tagged 2 moved as one body. The undoped stacks' and crystalline oxides' values were calculated beforehand in the DFT code, with the same PAW files. A threshold shift is the vacuum step of a blank, which is the same stack with a layer of HfO₂, less this stack's. The blank's layer has as many cations as this one. What HSE06 adds to the blank is taken from a blank with eight. No cell was tested for whether bonds still join the silica to the hafnia.", "check_against_measurements": "At this dose the method failed its check. With La, Al and Y, mean shifts from the blank were 0.37 V off, where predicting no shift gives 0.29, though the three came out in the measured order. From the stack with no layer, which wasn't the check's zero, they were 0.20 V off. The measured values were interpolated or scaled from other doses, and the other elements and quantities are unchecked at this one. Measured with Al alone, in other stacks: +40 mV for each 10¹⁴/cm² (Suarez-Segovia et al., IEEE Electron Device Letters), and +0.12 V for 0.56 nm of its oxide (Zheng et al., IEEE Transactions on Electron Devices, 2022).", "limits": "There is no silicon channel, gate metal or fixed charge, and the layer was put at the interface by hand. The potentials have no explicit long-range electrostatics. PET-MAD's energies favour large dipoles more than r²SCAN's do, so it probably exaggerates differences between layers. The slab's free faces can set its gap. The melt's height is fixed by an assumed volume for each oxide, which the added thickness mostly repeats.", "note": "This is one small glass. Its step scatters from glass to glass by 0.6 to 1.2 V, depending on the layer, so only the mean of many is a prediction. A state's shares are as the DFT code divides it among the atoms, and another division would give other shares.", "zero_of_the_shifts": "The blank only adds HfO₂ to HfO₂, which should shift nothing, yet its vacuum step lies 0.41 ± 0.05 V from that of the stack with no layer, for an unknown cause. So the zero of these shifts is unsure by about that much, and those from the blank were mostly more negative than the measured ones.", "threshold_shift_of_all_cells_V": {"mean": 0.295, "standard_error": 0.088, "cells": 125, "mean_from_the_stack_with_no_layer": 0.718}, "r2SCAN": {"vacuum_step_hafnia_less_silica_eV": -0.768, "slab_gap_eV": 3.545, "highest_filled_state_shares": {"O": 0.95, "Si": 0.0, "Hf": 0.05, "Al": 0.0}, "lowest_empty_state_shares": {"O": 0.41, "Si": 0.0, "Hf": 0.57, "Al": 0.02}, "threshold_shift_V": -1.008, "largest_force_left_eV_per_angstrom": 0.028, "dopants": {"Al": {"effective_coordination_number": 4.22, "oxygen_bond_angstrom": 1.804, "share_of_its_oxygens_on_Si": 0.22, "share_of_its_oxygens_on_Hf": 0.72}}, "Si_O_Si_bridges": 43, "oxygens_on_one_Si": 10, "O_O_bonds": 0}, "structure_from_the_learned_potentials": {"cell_angstrom": [10.5, 10.5, 30.0], "elements": "O Si O Si O O O O O O Si O Si O O O O Si O Si O O O Si O O Si O O O O Si Si Si O O Si O Si O O O O O O O Si Si Si O Si O Si Si O Si O O O O Si O Si Si O O O O O O Si O O Hf O O O O O O O Hf O O Hf O O Hf Hf Hf Hf O O O O O Hf O O O O O Hf O Hf Hf Hf O Hf O Hf Hf O O O Hf O Hf Hf O O O O Hf O O O O O O Hf O O Hf O O Hf O O Hf Hf O O O O Al O Al Al Al Al O O O O Al Al O O O Al Al Al Al O O O O O O O O O Al", "tags": "100011000101101101011011100110011111000111001110001001111000010000000100112112122211122211122211212112212121122112112112212212222112221121122211111111111111111111111111111111", "positions_angstrom": [[1.514, 3.457, 10.238], [8.499, 0.38, 6.699], [6.005, 5.307, 8.291], [9.253, 5.872, 7.234], [6.996, 2.0, 12.331], [6.816, 3.721, 10.338], [2.183, 1.842, 8.48], [8.112, 10.235, 8.142], [0.698, 2.908, 6.56], [6.816, 8.759, 9.329], [9.8, 2.844, 7.407], [0.394, 7.844, 14.327], [1.016, 2.021, 9.591], [5.594, 0.103, 7.673], [5.742, 4.357, 12.807], [8.81, 0.41, 11.489], [1.512, 9.627, 8.148], [6.335, 8.067, 11.83], [10.091, 1.973, 8.743], [8.282, 7.952, 9.613], [4.234, 4.034, 9.856], [7.318, 10.379, 5.687], [6.513, 0.832, 10.112], [2.885, 4.26, 10.764], [6.549, 9.679, 12.108], [7.854, 5.862, 6.402], [1.434, 7.113, 6.385], [0.257, 9.205, 12.119], [2.716, 8.409, 10.115], [1.994, 0.681, 6.119], [9.397, 4.352, 7.773], [1.244, 8.757, 13.291], [10.112, 10.1, 10.958], [1.667, 0.875, 15.04], [8.503, 6.42, 14.417], [2.524, 7.929, 12.674], [5.011, 2.874, 6.484], [5.503, 6.865, 6.184], [4.252, 7.87, 6.192], [7.631, 7.35, 11.066], [1.735, 10.106, 14.042], [0.744, 0.726, 10.557], [9.069, 6.907, 8.498], [4.816, 9.271, 5.476], [9.523, 8.962, 9.942], [2.749, 5.907, 10.884], [6.974, 3.598, 11.963], [2.5, 8.381, 8.54], [2.096, 2.129, 6.875], [8.59, 2.023, 6.677], [3.225, 7.407, 11.284], [5.71, 4.23, 5.903], [5.738, 3.947, 9.168], [10.076, 6.53, 14.814], [8.104, 4.541, 12.581], [7.215, 0.587, 11.573], [5.942, 1.497, 16.398], [1.685, 7.072, 8.004], [0.053, 6.23, 6.266], [9.991, 10.393, 6.393], [1.025, 9.971, 6.618], [4.851, 7.626, 11.317], [6.66, 10.376, 8.855], [6.28, 5.552, 6.69], [3.852, 8.416, 7.659], [5.303, 1.534, 5.602], [3.381, 3.003, 6.45], [5.571, 2.79, 8.029], [1.128, 8.597, 5.79], [6.431, 3.145, 18.941], [5.718, 0.02, 6.05], [2.946, 6.941, 5.699], [10.245, 5.168, 18.846], [6.362, 9.917, 17.093], [6.48, 9.161, 22.704], [6.414, 8.53, 19.009], [9.814, 6.492, 16.428], [6.478, 3.914, 22.706], [8.227, 2.6, 20.596], [8.231, 3.588, 24.516], [8.23, 8.84, 24.517], [4.728, 5.028, 22.999], [1.185, 2.481, 20.508], [1.23, 5.395, 20.986], [9.958, 1.486, 20.405], [9.979, 9.162, 22.701], [1.237, 1.146, 24.464], [8.229, 10.277, 22.991], [1.734, 4.165, 15.176], [2.708, 1.273, 20.372], [8.411, 4.036, 19.097], [9.982, 1.188, 22.51], [4.731, 1.146, 24.463], [2.976, 3.915, 22.706], [7.808, 4.046, 16.925], [3.7, 4.48, 14.764], [4.73, 10.276, 22.992], [5.049, 10.465, 20.731], [1.227, 3.586, 24.524], [4.902, 4.23, 17.289], [1.009, 10.439, 20.878], [6.479, 6.438, 22.514], [2.979, 7.692, 24.096], [8.3, 5.246, 20.8], [2.979, 2.439, 24.091], [6.518, 6.739, 20.38], [9.98, 2.442, 24.092], [3.05, 3.705, 12.24], [0.974, 9.272, 19.12], [1.225, 8.839, 24.518], [1.229, 5.027, 22.998], [10.091, 6.536, 20.408], [7.148, 0.453, 18.618], [2.982, 1.192, 22.504], [8.176, 0.097, 20.936], [3.035, 6.407, 20.377], [4.725, 3.586, 24.52], [8.289, 9.249, 19.499], [7.874, 6.125, 16.627], [9.982, 3.911, 22.705], [8.222, 1.149, 24.461], [1.167, 3.445, 16.98], [1.235, 6.399, 24.468], [1.228, 10.278, 22.991], [7.324, 5.976, 18.574], [2.984, 6.442, 22.512], [2.978, 9.166, 22.709], [9.979, 6.438, 22.514], [8.231, 6.398, 24.469], [4.734, 7.708, 20.812], [6.442, 1.465, 20.316], [6.478, 1.189, 22.505], [4.73, 8.836, 24.517], [6.48, 7.69, 24.096], [1.833, 1.06, 18.321], [4.348, 2.381, 19.915], [9.98, 7.694, 24.093], [9.864, 0.023, 18.903], [4.944, 5.164, 20.546], [6.477, 2.441, 24.089], [8.231, 5.028, 22.996], [4.73, 6.395, 24.473], [1.398, 7.7, 20.269], [9.709, 2.53, 18.54], [4.259, 7.146, 15.848], [0.457, 1.869, 17.493], [4.598, 9.812, 17.743], [7.118, 5.644, 13.593], [2.94, 10.377, 17.533], [2.906, 7.376, 17.062], [4.603, 9.003, 19.568], [4.647, 1.889, 13.821], [2.087, 5.814, 16.751], [6.28, 5.635, 15.262], [1.957, 8.892, 17.235], [4.786, 0.872, 15.128], [6.323, 3.086, 17.152], [3.672, 7.355, 18.636], [2.989, 9.861, 19.45], [8.217, 7.781, 20.847], [5.714, 7.934, 15.029], [4.542, 4.008, 19.178], [1.359, 4.81, 18.118], [4.648, 5.369, 15.935], [0.431, 0.854, 16.07], [6.29, 7.364, 13.362], [5.473, 9.724, 15.126], [3.13, 0.696, 15.909], [6.982, 8.059, 16.332], [2.854, 4.728, 19.084], [9.822, 8.014, 18.912], [1.71, 2.355, 14.399], [0.409, 5.244, 14.299], [4.296, 3.479, 13.37]]}, "structure_after_r2SCAN": {"cell_angstrom": [10.5, 10.5, 30.0], "elements": "O Si O Si O O O O O O Si O Si O O O O Si O Si O O O Si O O Si O O O O Si Si Si O O Si O Si O O O O O O O Si Si Si O Si O Si Si O Si O O O O Si O Si Si O O O O O O Si O O Hf O O O O O O O Hf O O Hf O O Hf Hf Hf Hf O O O O O Hf O O O O O Hf O Hf Hf Hf O Hf O Hf Hf O O O Hf O Hf Hf O O O O Hf O O O O O O Hf O O Hf O O Hf O O Hf Hf O O O O Al O Al Al Al Al O O O O Al Al O O O Al Al Al Al O O O O O O O O O Al", "tags": "100011000101101101011011100110011111000111001110001001111000010000000100112112122211122211122211212112212121122112112112212212222112221121122211111111111111111111111111111111", "positions_angstrom": [[1.58, 3.365, 10.345], [8.499, 0.38, 6.699], [6.005, 5.307, 8.291], [9.253, 5.872, 7.234], [7.186, 1.915, 12.281], [6.87, 3.658, 10.27], [2.183, 1.842, 8.48], [8.112, 10.235, 8.142], [0.698, 2.908, 6.56], [6.861, 8.749, 9.33], [9.8, 2.844, 7.407], [0.633, 7.756, 14.311], [1.026, 1.994, 9.608], [5.594, 0.103, 7.673], [5.971, 4.205, 12.79], [8.89, 0.248, 11.536], [1.512, 9.627, 8.148], [6.473, 7.932, 11.865], [10.091, 1.973, 8.743], [8.327, 7.946, 9.597], [4.264, 3.988, 9.858], [7.318, 10.379, 5.687], [6.542, 0.763, 10.157], [2.972, 4.151, 10.847], [6.632, 9.556, 12.132], [7.854, 5.862, 6.402], [1.434, 7.113, 6.385], [0.435, 9.13, 12.105], [2.833, 8.301, 10.098], [1.994, 0.681, 6.119], [9.397, 4.352, 7.773], [1.452, 8.668, 13.259], [10.209, 10.004, 10.971], [2.148, 0.649, 15.064], [8.931, 6.144, 14.348], [2.696, 7.816, 12.65], [5.011, 2.874, 6.484], [5.503, 6.865, 6.184], [4.252, 7.87, 6.192], [7.739, 7.285, 11.022], [2.066, 9.984, 13.957], [0.774, 0.671, 10.53], [9.069, 6.907, 8.498], [4.816, 9.271, 5.476], [9.606, 8.912, 9.921], [2.832, 5.794, 10.95], [7.149, 3.496, 11.872], [2.5, 8.381, 8.54], [2.096, 2.129, 6.875], [8.59, 2.023, 6.677], [3.359, 7.292, 11.267], [5.71, 4.23, 5.903], [5.738, 3.947, 9.168], [10.48, 6.35, 14.784], [8.342, 4.411, 12.408], [7.3, 0.465, 11.586], [6.492, 1.201, 16.358], [1.685, 7.072, 8.004], [0.053, 6.23, 6.266], [9.991, 10.393, 6.393], [1.025, 9.971, 6.618], [4.988, 7.481, 11.365], [6.66, 10.376, 8.855], [6.28, 5.552, 6.69], [3.852, 8.416, 7.659], [5.303, 1.534, 5.602], [3.381, 3.003, 6.45], [5.571, 2.79, 8.029], [1.128, 8.597, 5.79], [7.039, 2.785, 18.91], [5.718, 0.02, 6.05], [2.946, 6.941, 5.699], [10.855, 4.806, 18.855], [6.95, 9.644, 17.058], [7.142, 8.731, 22.709], [7.025, 8.168, 19.014], [10.233, 6.276, 16.397], [7.14, 3.485, 22.711], [8.829, 2.217, 20.605], [8.892, 3.158, 24.522], [8.892, 8.41, 24.522], [5.39, 4.599, 23.004], [1.822, 2.084, 20.52], [1.882, 4.99, 20.977], [10.58, 1.102, 20.435], [10.641, 8.733, 22.706], [1.898, 0.716, 24.469], [8.89, 9.848, 22.996], [2.161, 3.97, 15.259], [3.354, 0.884, 20.387], [9.022, 3.669, 19.104], [10.644, 0.758, 22.515], [5.392, 0.716, 24.468], [3.638, 3.486, 22.711], [8.41, 3.707, 16.886], [4.109, 4.21, 14.816], [5.392, 9.846, 22.997], [5.7, 10.068, 20.737], [1.889, 3.156, 24.529], [5.509, 3.907, 17.282], [1.66, 10.049, 20.888], [7.141, 6.009, 22.52], [3.64, 7.262, 24.101], [8.947, 4.86, 20.801], [3.64, 2.01, 24.096], [7.15, 6.376, 20.398], [10.641, 2.012, 24.097], [3.291, 3.542, 12.278], [1.614, 8.886, 19.152], [1.887, 8.41, 24.523], [1.891, 4.597, 23.004], [10.735, 6.149, 20.424], [7.767, 0.103, 18.61], [3.644, 0.763, 22.509], [8.83, -0.305, 20.932], [3.688, 6.021, 20.39], [5.387, 3.156, 24.525], [8.916, 8.869, 19.48], [8.336, 5.787, 16.611], [10.644, 3.482, 22.71], [8.884, 0.72, 24.466], [1.742, 3.11, 17.045], [1.897, 5.969, 24.473], [1.89, 9.849, 22.996], [7.912, 5.61, 18.578], [3.646, 6.012, 22.517], [3.64, 8.737, 22.714], [10.641, 6.008, 22.519], [8.893, 5.968, 24.475], [5.364, 7.333, 20.828], [7.066, 1.085, 20.322], [7.139, 0.759, 22.51], [5.392, 8.406, 24.522], [7.142, 7.26, 24.101], [2.486, 0.728, 18.331], [4.998, 2.001, 19.945], [10.641, 7.265, 24.098], [10.518, -0.341, 18.917], [5.606, 4.776, 20.55], [7.139, 2.011, 24.094], [8.893, 4.598, 23.002], [5.391, 5.966, 24.479], [2.05, 7.3, 20.281], [10.316, 2.17, 18.583], [4.765, 6.814, 15.861], [1.072, 1.522, 17.562], [5.201, 9.52, 17.736], [7.491, 5.461, 13.555], [3.533, 10.034, 17.516], [3.47, 7.033, 17.112], [5.238, 8.624, 19.564], [5.014, 1.664, 13.837], [2.606, 5.493, 16.843], [6.765, 5.284, 15.231], [2.554, 8.55, 17.243], [5.277, 0.617, 15.114], [6.923, 2.768, 17.12], [4.3, 7.005, 18.646], [3.624, 9.482, 19.466], [8.848, 7.408, 20.841], [6.143, 7.696, 15.055], [5.206, 3.624, 19.191], [1.985, 4.42, 18.217], [5.16, 5.032, 15.94], [0.952, 0.551, 16.127], [6.603, 7.162, 13.361], [5.962, 9.47, 15.111], [3.626, 0.356, 15.874], [7.446, 7.748, 16.302], [3.522, 4.338, 19.098], [10.47, 7.64, 18.952], [2.172, 2.154, 14.481], [0.929, 5.13, 14.312], [4.58, 3.239, 13.368]]}, "run_times": ["melt and quench of 2 cells with the learned potential PET-MAD, 64 runs (174 atoms): 3,056 to 6,190 s each on 4 vCPUs (AMD EPYC).", "r²SCAN relaxation, 128 runs (174 atoms): 103 to 1,002 s each on 16 vCPUs (AMD EPYC, Intel Xeon).", "HSE06 single point, 4 runs (174 atoms): 357 to 930 s each on 16 vCPUs (AMD EPYC, Intel Xeon)."]}